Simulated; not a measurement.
{"material": "amorphous SiO₂/largely crystalline HfO₂ with an oxide layer of 75% Al and 25% W", "family": "dipole layers between amorphous silica and largely crystalline hafnia", "design": {"dopant": "W", "codopant": "Al", "share": 75}, "added_cations_1e14_per_cm2": {"Al": 5.44, "W": 1.81}, "method": "Learned potentials made this structure. NEP89 quenched the two films, and PET-MAD relaxed them, and then, with every mass set to 25 u, melted the middle of the stack at 5000 K, held it at 3200 K for 4.5 ps, cooled it to 1400 K in 9 ps and then to 100 K, and relaxed it. r²SCAN at 500 eV (PAW, Γ point, dipole correction) then relaxed it for up to 12 steps, towards 0.12 eV/Å. Atoms tagged 0 stayed where the potentials put them, and those tagged 2 moved as one body. The undoped stacks' and crystalline oxides' values were calculated beforehand in the DFT code, with the same PAW files. A threshold shift is the vacuum step of a blank, which is the same stack with a layer of HfO₂, less this stack's.", "check_against_measurements": "This method missed its check: for six elements, differences between mean shifts were 0.32 V off, where 0.25 was allowed and predicting no change gives 0.44. That supports a large change's direction, and not its size. The other quantities are unchecked. Measured with Al alone, in other stacks: +40 mV for each 10¹⁴/cm² (Suarez-Segovia et al., IEEE Electron Device Letters), and +0.12 V for 0.56 nm of its oxide (Zheng et al., IEEE Transactions on Electron Devices, 2022). No measured shift was compared for W.", "limits": "There is no silicon channel, gate metal or fixed charge, and the layer was put at the interface by hand. The potentials have no explicit long-range electrostatics. PET-MAD's energies favour large dipoles more than r²SCAN's do, so it probably exaggerates differences between layers. The slab's free faces can set its gap. The melt's height is fixed by an assumed volume for each oxide, which the added thickness mostly repeats.", "note": "This is one small glass. Its step scatters from glass to glass by 0.6 to 1.2 V, depending on the layer, so only the mean of many is a prediction. A state's shares are as the DFT code divides it among the atoms, and another division would give other shares.", "zero_of_the_shifts": "The blank only adds HfO₂ to HfO₂, which should shift nothing, yet its vacuum step lies 0.26 ± 0.05 V from that of the stack with no layer, for an unknown cause. So the zero of these shifts is unsure by about that much, and those from the blank were mostly more negative than the measured ones.", "threshold_shift_of_all_cells_V": {"mean": 0.065, "standard_error": 0.077, "cells": 125, "mean_from_the_stack_with_no_layer": 0.329}, "r2SCAN": {"vacuum_step_hafnia_less_silica_eV": -1.633, "slab_gap_eV": 3.478, "highest_filled_state_shares": {"O": 0.95, "Si": 0.0, "Hf": 0.04, "Al": 0.0, "W": 0.0}, "lowest_empty_state_shares": {"O": 0.4, "Si": 0.0, "Hf": 0.06, "Al": 0.01, "W": 0.52}, "threshold_shift_V": -0.027, "largest_force_left_eV_per_angstrom": 0.092, "dopants": {"Al": {"effective_coordination_number": 4.11, "oxygen_bond_angstrom": 1.782, "share_of_its_oxygens_on_Si": 0.15, "share_of_its_oxygens_on_Hf": 0.75}, "W": {"effective_coordination_number": 4.07, "oxygen_bond_angstrom": 1.823, "share_of_its_oxygens_on_Si": 0.0, "share_of_its_oxygens_on_Hf": 0.67}}, "Si_O_Si_bridges": 45, "oxygens_on_one_Si": 6, "O_O_bonds": 0}, "structure_from_the_learned_potentials": {"cell_angstrom": [10.5, 10.5, 29.0], "elements": "O O O O O O Si O O O O Si O Si O O O O O O Si Si O O O Si O O Si Si O O Si O O O Si Si O O O Si O Si O Si O O O O O Si Si Si O O Si Si O Si O Si O Si O O O Si O O O Si O Hf Hf O O Hf O Hf Hf O O Hf O O Hf O O O O O Hf Hf Hf O O O O O O Hf O Hf O O O Hf O Hf O Hf Hf Hf O O Hf O O O O O O Hf O O O O O O O O Hf O O O Hf Hf O O Hf Hf O O Al O Al W O O O O W O Al O O O O Al O O O O Al O Al", "tags": "01110010100100101010101110010100001011001011010001100111001001001101110112221122112222222111111122212222122211122111112121111222112112212122211111111111111111111111111", "positions_angstrom": [[5.513, 0.102, 5.553], [9.725, 0.715, 9.902], [10.433, 6.432, 12.088], [6.129, 6.868, 10.333], [1.048, 9.253, 6.317], [4.401, 6.578, 8.441], [4.315, 3.616, 9.698], [0.268, 1.223, 5.512], [5.812, 1.27, 12.565], [9.171, 1.807, 7.498], [7.974, 6.078, 5.384], [4.393, 2.058, 12.423], [6.774, 4.021, 6.362], [9.333, 6.546, 8.126], [8.22, 0.336, 11.996], [2.059, 8.61, 8.63], [9.768, 8.869, 11.04], [5.366, 3.629, 8.444], [9.308, 6.654, 9.736], [2.837, 3.448, 9.004], [5.136, 7.679, 9.353], [8.251, 4.642, 6.162], [4.445, 4.944, 10.65], [8.124, 7.208, 12.216], [7.652, 5.566, 15.066], [6.03, 10.327, 8.567], [4.247, 4.987, 6.399], [6.4, 0.248, 10.079], [10.263, 1.562, 8.65], [2.535, 8.731, 10.142], [8.074, 7.434, 7.571], [4.642, 2.486, 6.145], [9.298, 1.867, 5.878], [9.106, 3.44, 5.44], [0.368, 0.439, 12.309], [2.879, 0.58, 6.052], [6.642, 0.193, 11.69], [1.454, 6.148, 11.672], [4.71, 0.629, 8.026], [7.489, 8.835, 5.457], [3.134, 1.009, 12.687], [4.408, 0.924, 6.436], [1.928, 7.507, 10.961], [1.834, 0.857, 11.722], [7.22, 0.104, 7.514], [5.501, 5.852, 11.458], [5.75, 8.758, 8.33], [9.016, 5.047, 7.552], [2.831, 7.26, 6.496], [1.654, 2.33, 11.105], [2.161, 10.198, 10.653], [1.318, 0.357, 6.432], [1.547, 7.996, 7.223], [1.516, 3.456, 9.963], [2.288, 5.941, 13.019], [1.451, 4.899, 10.658], [7.268, 7.373, 6.137], [4.265, 6.544, 6.819], [6.129, 9.243, 12.178], [5.257, 3.793, 6.831], [1.049, 0.831, 7.969], [5.45, 8.243, 13.187], [5.643, 7.14, 6.177], [7.098, 10.354, 5.902], [4.451, 2.461, 10.835], [4.134, 8.567, 10.257], [0.276, 7.023, 7.505], [9.646, 10.45, 11.332], [4.717, 6.913, 12.51], [0.21, 3.061, 9.121], [8.124, 0.929, 5.24], [9.362, 7.306, 11.235], [2.115, 10.163, 20.091], [0.46, 1.773, 23.329], [0.461, 7.028, 23.328], [5.713, 2.926, 23.751], [3.1, 1.846, 18.696], [4.116, 9.775, 15.891], [9.214, 8.177, 23.752], [9.211, 9.613, 22.224], [0.293, 0.397, 19.645], [0.381, 7.007, 16.905], [2.205, 8.175, 23.754], [7.46, 7.029, 23.332], [7.46, 0.524, 21.743], [3.96, 0.523, 21.741], [2.211, 4.362, 22.231], [5.711, 8.177, 23.76], [9.211, 5.735, 23.701], [2.561, 8.12, 15.762], [3.929, 8.557, 18.906], [9.152, 6.918, 19.306], [4.381, 3.494, 19.024], [3.269, 6.653, 14.53], [5.878, 8.396, 18.299], [5.849, 7.013, 19.789], [7.464, 3.25, 21.936], [3.96, 5.775, 21.746], [0.464, 5.766, 21.748], [9.213, 9.721, 20.184], [0.462, 3.24, 21.939], [3.96, 7.026, 23.332], [5.708, 0.486, 23.698], [2.209, 9.611, 22.222], [7.874, 4.291, 17.741], [0.46, 8.49, 21.929], [2.213, 5.733, 23.702], [5.712, 4.366, 22.227], [5.165, 8.09, 16.391], [4.03, 0.149, 19.511], [2.094, 2.855, 16.187], [5.71, 9.614, 22.228], [9.214, 4.364, 22.23], [3.685, 6.632, 19.756], [7.639, 9.418, 18.299], [5.885, 4.378, 20.063], [7.262, 0.68, 19.586], [5.828, 9.755, 20.132], [2.208, 2.922, 23.759], [0.457, 1.662, 18.066], [3.961, 3.249, 21.942], [9.08, 1.725, 19.742], [1.786, 7.235, 19.569], [3.887, 3.624, 15.451], [6.399, 0.016, 15.419], [9.209, 0.483, 23.696], [3.961, 8.497, 21.943], [0.46, 0.516, 21.744], [5.084, 10.492, 17.627], [5.054, 3.163, 17.119], [7.459, 5.776, 21.748], [2.307, 4.65, 20.167], [7.363, 5.675, 19.326], [9.211, 2.925, 23.756], [5.709, 5.735, 23.7], [4.339, 1.414, 15.56], [7.461, 1.78, 23.325], [0.554, 5.771, 19.639], [7.46, 8.497, 21.941], [2.209, 0.481, 23.695], [3.96, 1.776, 23.327], [9.461, 3.194, 18.392], [0.053, 9.378, 18.145], [9.216, 4.46, 20.007], [8.118, 4.15, 15.956], [6.902, 6.7, 17.517], [6.223, 6.646, 15.846], [0.915, 8.635, 16.574], [6.548, 5.09, 12.386], [7.062, 2.797, 15.357], [4.825, 5.563, 15.26], [7.411, 1.564, 17.684], [6.19, 1.518, 16.299], [6.502, 7.52, 14.215], [2.042, 1.528, 17.308], [2.294, 5.166, 15.542], [9.805, 3.69, 16.07], [10.433, 9.15, 15.289], [0.581, 4.456, 18.091], [0.968, 4.277, 16.358], [5.518, 1.743, 19.662], [4.005, 5.352, 18.326], [4.207, 3.235, 13.527], [2.289, 10.348, 16.784], [7.459, 6.181, 13.411], [4.185, 8.791, 14.028], [9.086, 8.583, 18.838]]}, "structure_after_r2SCAN": {"cell_angstrom": [10.5, 10.5, 29.0], "elements": "O O O O O O Si O O O O Si O Si O O O O O O Si Si O O O Si O O Si Si O O Si O O O Si Si O O O Si O Si O Si O O O O O Si Si Si O O Si Si O Si O Si O Si O O O Si O O O Si O Hf Hf O O Hf O Hf Hf O O Hf O O Hf O O O O O Hf Hf Hf O O O O O O Hf O Hf O O O Hf O Hf O Hf Hf Hf O O Hf O O O O O O Hf O O O O O O O O Hf O O O Hf Hf O O Hf Hf O O Al O Al W O O O O W O Al O O O O Al O O O O Al O Al", "tags": "01110010100100101010101110010100001011001011010001100111001001001101110112221122112222222111111122212222122211122111112121111222112112212122211111111111111111111111111", "positions_angstrom": [[5.513, 0.102, 5.553], [9.732, 0.696, 9.894], [10.488, 6.442, 12.105], [6.175, 6.801, 10.258], [1.048, 9.253, 6.317], [4.401, 6.578, 8.441], [4.317, 3.555, 9.684], [0.268, 1.223, 5.512], [5.807, 1.124, 12.546], [9.171, 1.807, 7.498], [7.974, 6.078, 5.384], [4.412, 1.93, 12.368], [6.774, 4.021, 6.362], [9.333, 6.546, 8.126], [8.242, 0.298, 11.997], [2.059, 8.61, 8.63], [9.755, 8.838, 11.03], [5.366, 3.629, 8.444], [9.349, 6.619, 9.732], [2.837, 3.448, 9.004], [5.159, 7.663, 9.345], [8.251, 4.642, 6.162], [4.451, 4.876, 10.624], [8.146, 7.078, 12.17], [7.723, 5.256, 14.925], [6.03, 10.327, 8.567], [4.247, 4.987, 6.399], [6.418, 0.189, 10.084], [10.263, 1.562, 8.65], [2.564, 8.719, 10.132], [8.074, 7.434, 7.571], [4.642, 2.486, 6.145], [9.298, 1.867, 5.878], [9.106, 3.44, 5.44], [0.383, 0.405, 12.288], [2.879, 0.58, 6.052], [6.677, 0.079, 11.685], [1.49, 6.129, 11.645], [4.71, 0.629, 8.026], [7.489, 8.835, 5.457], [3.136, 0.92, 12.643], [4.408, 0.924, 6.436], [1.966, 7.502, 10.968], [1.834, 0.832, 11.684], [7.22, 0.104, 7.514], [5.582, 5.74, 11.358], [5.75, 8.758, 8.33], [9.016, 5.047, 7.552], [2.831, 7.26, 6.496], [1.665, 2.329, 11.114], [2.161, 10.192, 10.599], [1.318, 0.357, 6.432], [1.547, 7.996, 7.223], [1.518, 3.447, 9.959], [2.356, 5.825, 12.948], [1.426, 4.907, 10.605], [7.268, 7.373, 6.137], [4.265, 6.544, 6.819], [6.243, 9.099, 12.166], [5.257, 3.793, 6.831], [1.049, 0.831, 7.969], [5.557, 8.067, 13.144], [5.643, 7.14, 6.177], [7.098, 10.354, 5.902], [4.474, 2.374, 10.793], [4.163, 8.542, 10.271], [0.276, 7.023, 7.505], [9.657, 10.42, 11.318], [4.821, 6.754, 12.448], [0.206, 3.051, 9.131], [8.124, 0.929, 5.24], [9.397, 7.268, 11.227], [2.166, 9.734, 19.94], [0.526, 1.314, 23.176], [0.527, 6.569, 23.174], [5.779, 2.467, 23.598], [3.147, 1.433, 18.57], [4.141, 9.455, 15.81], [9.28, 7.719, 23.599], [9.277, 9.154, 22.07], [0.349, -0.024, 19.489], [0.37, 6.678, 16.623], [2.271, 7.717, 23.6], [7.526, 6.57, 23.179], [7.526, 0.065, 21.59], [4.026, 0.065, 21.588], [2.277, 3.903, 22.078], [5.777, 7.718, 23.607], [9.277, 5.276, 23.548], [2.607, 7.806, 15.634], [3.986, 8.148, 18.761], [9.23, 6.5, 19.143], [4.408, 3.079, 18.945], [3.394, 6.354, 14.477], [5.942, 8.007, 18.167], [5.911, 6.594, 19.642], [7.53, 2.791, 21.783], [4.027, 5.316, 21.592], [0.53, 5.308, 21.595], [9.307, 9.267, 20.035], [0.528, 2.782, 21.785], [4.026, 6.567, 23.179], [5.774, 0.027, 23.544], [2.275, 9.152, 22.069], [7.947, 3.924, 17.575], [0.526, 8.032, 21.776], [2.279, 5.275, 23.549], [5.778, 3.908, 22.073], [5.194, 7.722, 16.268], [4.076, -0.273, 19.373], [2.163, 2.534, 16.095], [5.776, 9.155, 22.075], [9.28, 3.905, 22.077], [3.755, 6.215, 19.608], [7.707, 9.023, 18.162], [5.955, 3.957, 19.916], [7.316, 0.273, 19.446], [5.89, 9.327, 19.983], [2.274, 2.464, 23.606], [0.508, 1.289, 17.943], [4.027, 2.79, 21.788], [9.138, 1.292, 19.611], [1.849, 6.785, 19.404], [3.962, 3.338, 15.424], [6.498, -0.315, 15.309], [9.275, 0.024, 23.543], [4.027, 8.039, 21.79], [0.526, 0.058, 21.591], [5.159, 10.109, 17.51], [5.133, 2.77, 17.058], [7.525, 5.317, 21.595], [2.382, 4.175, 20.006], [7.43, 5.263, 19.177], [9.277, 2.466, 23.603], [5.775, 5.276, 23.547], [4.411, 1.078, 15.465], [7.527, 1.321, 23.172], [0.612, 5.333, 19.495], [7.526, 8.039, 21.788], [2.275, 0.022, 23.541], [4.026, 1.317, 23.174], [9.489, 2.765, 18.236], [0.082, 8.998, 17.957], [9.274, 4.018, 19.861], [8.197, 3.82, 15.788], [6.983, 6.336, 17.386], [6.306, 6.318, 15.733], [0.921, 8.313, 16.358], [6.642, 4.919, 12.221], [7.119, 2.464, 15.236], [4.93, 5.226, 15.203], [7.502, 1.205, 17.567], [6.262, 1.179, 16.183], [6.573, 7.267, 14.158], [2.082, 1.185, 17.18], [2.376, 4.852, 15.43], [9.874, 3.344, 15.869], [10.478, 8.874, 15.062], [0.608, 4.077, 17.923], [1.018, 3.938, 16.193], [5.568, 1.324, 19.549], [4.063, 4.936, 18.176], [4.255, 3.082, 13.491], [2.302, 10.013, 16.649], [7.54, 5.956, 13.306], [4.273, 8.61, 13.946], [9.15, 8.166, 18.669]]}, "run_times": ["melt and quench of 2 cells with the learned potential PET-MAD, 64 runs (167 atoms): 2,477 to 5,431 s each on 4 vCPUs (AMD EPYC, Intel Xeon).", "r²SCAN relaxation, 128 runs (167 atoms): 90 to 1,024 s each on 16 vCPUs (AMD EPYC, Intel Xeon).", "HSE06 single point, 4 runs (167 atoms): 403 to 511 s each on 16 vCPUs (AMD EPYC)."]}